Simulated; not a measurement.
{"formula": "Na2Ca3PaTe6", "space_group": "C2/m", "property": "magnetic ground state among collinear orders", "method": {"name": "r²SCAN+rVV10", "program": "dft", "known_error": "On compounds of Ce, Yb and the actinides in our tests, it told rightly whether a magnet has a net moment or is an antiferromagnet in 29 of 41, and gave moments to 30 of 43 that have no magnetic order. Its competing phases and elements may have used any of our builds. Put on one zero, their energies agreed within 0.13 meV per atom in nine of ten, but about one magnetic run in fifty ended in another state."}, "notes": ["The moments are spins alone, and a site's is that within a sphere whose radius is about 0.4 of its atom's shortest bond.", "The values with spin–orbit coupling rest on a further run, with no atom moved and the spins started along c. All the others leave it out.", "Few compounds of Pa have been made, so a missing competing phase is likelier than usual.", "A partly filled 5f shell has several states in r²SCAN, and a calculation can end in one that is up to 0.1 eV per atom above the lowest, with another gap and another ranking of the magnetic orders.", "The moments on protactinium are the spins alone, without the orbital moment, which opposes the spin and is usually as large or larger. The real moments on protactinium, and their order, may be quite different, or they may vanish.", "With moments on an open 5f shell, the gap in r²SCAN+rVV10 was typically one to two thirds of HSE06's in our tests, both without spin–orbit coupling, which may narrow them.", "With spin–orbit coupling a gap in r²SCAN+rVV10 is usually too narrow, so it needn't be nearer the real one than the gap without."], "caution": "Some of these results are doubtful; see the notes after them.", "values": {"magnetic_order": "antiferromagnetic", "kind_of_order_is_decided_in_this_method": true, "net_moment_μB_per_formula_unit": 0.0, "site_moments_μB": {"Pa": [1.07, -1.07]}, "with_spin_orbit": {"sizes_of_spin_moments_μB": {"Pa": 0.98}}, "without_it_on_the_same_k_points": {"sizes_of_spin_moments_μB": {"Pa": 1.07}}, "list_of_orders": [{"order": "the ground state's order (spins opposed in all of the Pa–Pa pairs at 7.73 Å and none at 7.78 Å)", "energy_meV_per_magnetic_atom": -0.7}, {"order": "spins opposed in none of the Pa–Pa pairs at 7.73 Å and half at 7.78 Å", "energy_meV_per_magnetic_atom": -0.5}, {"order": "spins opposed in none of the Pa–Pa pairs at 7.73 Å and all at 7.78 Å", "energy_meV_per_magnetic_atom": -0.3}, {"order": "spins opposed in all of the Pa–Pa pairs at 7.73 Å and all at 7.78 Å", "energy_meV_per_magnetic_atom": -0.3}, {"order": "parallel spins", "energy_meV_per_magnetic_atom": 0}]}, "structure": {"cell": {"a": 7.787, "b": 13.471, "c": 7.733, "beta": 109.62}, "sites": [["Na", "4g", 0, 0.1662, 0], ["Ca", "2c", 0, 0, 0.5], ["Ca", "4h", 0, 0.3314, 0.5], ["Pa", "2b", 0, 0.5, 0], ["Te", "4i", 0.2599, 0, 0.2467], ["Te", "8j", 0.2449, 0.3382, 0.25]], "relaxed_in": "r²SCAN+rVV10", "starting_structure": "a calculated one from the Alexandria database"}, "ground_state": {"method": "r²SCAN+rVV10", "program": "dft", "energy_above_hull_meV_per_atom": 9}, "notes_on_the_results": {"notes": ["By their coarse meshes of k-points, the list's energies can be several meV off.", "Spins are opposed in all of the Pa–Pa pairs at 7.73 Å and in none at 7.78 Å. The spins form alternating (001) layers, 7.3 Å apart. With its spins parallel, the net moment is 1.00 μB per formula unit, which counts the spin outside the spheres too. The spins lie 7.7 Å or more apart and hardly couple, so they would be paramagnetic at all but the lowest temperatures.", "This is the lowest state found from seven collinear starts. The list's distances and energies, per Pa, are from rougher runs with fewer k-points, on the structure relaxed from parallel spins. With the full k-points, and relaxed only where that promised a gain, this state lies 0.7 meV per Pa below parallel spins. Relaxing this order promised next to no gain, so its structure is the one to which the parallel start relaxed. The list leaves out further states, from −0.1 up.", "The ground state's band edges weren't searched for again with spin–orbit coupling, so its gap with that may be too wide."]}}